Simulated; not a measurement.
{"formula": "Cu2ZnGeS4", "space_group": "Pmn2_1", "property": "surface energy and band edges", "of": {"face": "(1 1 0)", "termination": "ZnS, with CuS at 0.37 Å beneath it as cut"}, "method": {"name": "r²SCAN on a slab, with HSE06 for the band edges that are marked so", "program": "dft", "known_error": "In our tests on ten faces, ionisation energies were on average 0.4 eV off in HSE06 and 0.8 in r²SCAN, and up to 1.1 and 1.7 too low (MgO), and seven faces' affinities 0.3 and 0.4 eV off on average, and up to 0.9 and 1.2; the surface energy is untested."}, "notes": ["The cut breaks 6.6 Cu–S (2.29 to 2.30 Å) and 3.3 Zn–S (2.36 Å) bonds per nm², for the two new faces together.", "The slab is bare and stoichiometric. A learned potential (PET-OMat) chose its cut and starting positions, from which r²SCAN relaxed it, with its middle held. A reconstruction may have been missed.", "The remaining notes are on the crystal's structure and ground state.", "A real form can lie above another if it is made at high pressure or temperature. DFT can also misrank two forms, as r²SCAN puts rutile above anatase, and hcp Co above bcc.", "r²SCAN puts Cu's and Ag's filled d levels too high, so such a compound's gap is typically 0.6 to 1.1 eV too narrow, and can close."], "caution": "The crystal's structure or ground state is in some doubt; see the notes after the results.", "values": {"surface_energy_J_per_m2": 0.34, "ionisation_energy_eV": 4.9, "electron_affinity_eV": 3.99, "ionisation_energy_hse06_eV": 5.5, "electron_affinity_hse06_eV": 3.73, "gap_at_face_eV": 0.91, "tensile_surface_stress_averaged_over_directions_N_per_m": -0.2, "outer_atoms_move_out_from_slab_middle_A": {"Zn": -0.57, "S": 0.09}}, "structure": {"cell": {"a": 7.414, "b": 6.482, "c": 6.17}, "sites": [["Cu", "4b", 0.2492, 0.17, 0], ["Zn", "2a", 0, 0.3437, 0.4924], ["Ge", "2a", 0, 0.6672, 0.9924], ["S", "2a", 0, 0.341, 0.8723], ["S", "2a", 0, 0.678, 0.3571], ["S", "4b", 0.2441, 0.8379, 0.8686]], "relaxed_in": "r²SCAN", "starting_structure": "a calculated one from the Materials Project", "slab": {"atoms": 80, "thickness_A": 24.4, "surface_cell": {"a": 6.17, "b": 9.85, "gamma": 90.0}}}, "ground_state": {"method": "r²SCAN", "program": "dft", "energy_above_hull_meV_per_atom": 6, "magnetic_order": "none"}, "notes_on_the_results": {"notes": ["The remaining notes are on the crystal's structure and ground state.", "The crystal lies 6 meV per atom above another structure of this formula, one from our own calculations in space group I-4."]}, "run_times": {"this_property": ["The learned potential PET-OMat, first guess at the structure, which DFT may not use (16 atoms): 7 s on 4 vCPUs (AMD EPYC).", "The learned potential PET-OMat, screening and relaxations of candidate slabs, 3 runs (at most 128 atoms): from 58 s (1 face) to 3.8 min (13 faces) on 16 vCPUs, summing to 6.7 min.", "r²SCAN relaxation in a fixed cell, 6 runs (cell with vacuum): from 20 s (32 atoms, 12 k-points, 4 steps) to 1.9 min (96 atoms, 8 k-points, 4 steps) on 16 vCPUs (AMD EPYC), summing to 5.9 min.", "r²SCAN single point, 5 runs: from 30 s (16 atoms, 105 k-points) to 70 s (32 atoms, 20 k-points, cell with vacuum) on 4 vCPUs (AMD EPYC), summing to 3.5 min.", "r²SCAN single point, 7 runs (cell with vacuum): from 13 s (48 atoms, 6 k-points) to 1.7 min (96 atoms, 10 k-points) on 16 vCPUs (AMD EPYC), summing to 4.9 min.", "r²SCAN single point with band energies, 3 runs (cell with vacuum): from 62 s (48 atoms, 20 k-points, bands at 16 k-points) to 3.8 min (96 atoms, 10 k-points, bands at 14 k-points) on 16 vCPUs (AMD EPYC), summing to 6.7 min.", "r²SCAN single point with band energies, 2 runs (16 atoms, bands at 1 k-point): 18 s (54 k-points) and 18 s (64 k-points) on 4 vCPUs (AMD EPYC).", "HSE06 single point with band energies (16 atoms, 54 k-points, bands at 1 k-point): 50 s on 16 vCPUs (AMD EPYC).", "HSE06 single point, 2 runs (cell with vacuum): 6.1 min (32 atoms, 9 k-points) and 80 min (48 atoms, 6 k-points) on 16 vCPUs (AMD EPYC).", "HSE06 single point (64 atoms, 3 k-points, cell with vacuum): 18 min on 32 vCPUs (AMD EPYC).", "Together these used 40 vCPU-hours.", "These runs were for 3 cuts of its faces together."]}}